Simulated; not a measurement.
{"formula": "Fe5Ga2Al", "space_group": "I4/mmm", "property": "magnetic moments under pressure", "method": {"name": "r²SCAN, from cells of slightly less and more volume with the shape and atoms relaxed, at 0 K", "program": "dft", "known_error": "In our tests of r²SCAN on three strongly magnetic metals, the net moment's fall with pressure was within 12% of the measured one in two of them, but three times too small in YFe₂, and in 29 crystals whose d ln m/d ln V was 1 or more, another meta-GGA found no magnetic order in half, and typically differed by a factor of two in the rest."}, "notes": ["Those differ slightly, which adds to the error of any difference between the runs, and can by itself fail a check.", "The remaining notes are on the crystal's structure and ground state.", "r²SCAN puts the magnetic metals Cr, Fe and Co too low in energy beside many of their compounds, so one that has been made can seem unstable, most of all where that element is among its competing phases.", "r²SCAN can give a metal moments that are too large, or that the real one lacks, and can choose the wrong order."], "caution": "Some of these results are doubtful; see the notes after them.", "values": {"log_moment_slope_with_log_volume": 0.76, "hydrostatic_bulk_modulus_GPa": 132}, "structure": {"cell": {"a": 4.345, "c": 10.667}, "sites": [["Fe", "2a", 0, 0, 0], ["Fe", "8g", 0, 0.5, 0.1236], ["Ga", "4e", 0, 0, 0.2447], ["Al", "2b", 0, 0, 0.5]], "relaxed_in": "r²SCAN", "starting_structure": "a calculated one from the Alexandria database"}, "ground_state": {"method": "r²SCAN", "program": "dft", "energy_above_hull_meV_per_atom": 91, "magnetic_order": "ferromagnetic"}, "notes_on_the_results": {"notes": ["With 2% less and more volume (steps of 0.02 in ln V), and the shape and atoms relaxed, in the same magnetic order, the pressure changes by +2.76 and −2.52 GPa, which is a bulk modulus of 132 GPa. Each 1% of volume changes a by 0.38% and c by 0.25%.", "The integral of the spin density's size, which is 1.73 μB per atom, changes by −1.51% when squeezed and by +1.55% when stretched, so d ln m/d ln V is 0.76. The net moment changes by −0.184 and +0.191 μB per formula unit.", "In this method a strain lowers the structure's energy, so it is mechanically unstable, and these results are for it with its symmetry kept."]}, "run_times": {"this_property": ["r²SCAN relaxation in a fixed cell (8 atoms, 864 k-points, spin-polarised, 3 steps): 53 s on 16 vCPUs (AMD EPYC).", "r²SCAN relaxation in a fixed cell, 6 runs (8 atoms, 864 k-points, spin-polarised): from 11 s (1 step) to 18 s (3 steps) on 16 vCPUs (AMD EPYC), summing to 83 s.", "Together these used 36 vCPU-minutes."]}}